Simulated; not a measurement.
{"formula": "ScVO2(SeO3)2", "space_group": "P2_1/c", "property": "electronic permittivity and Born charges", "method": {"name": "HSE06 perturbation theory, with the ions held, on the structure from r²SCAN", "program": "dft", "known_error": "In our tests of HSE06 on 19 crystals without moments, the electronic permittivity was typically 2% from the measured one, and at worst 35% too low."}, "notes": ["The indices and the reflectance, at normal incidence, hold well below the gap and above the vibrations, and the polarisability is by Clausius and Mossotti's relation. A single permittivity is a mean over directions, and the single index and the reflectance follow from the mean electronic permittivity. The principal indices are listed lowest first, and the birefringence is their spread.", "Tensors have x along a and y in the plane of a and b, and a Born tensor is that of the atom at its site's listed position, with a row for each direction of the field. An element's sites are numbered in the structure's order.", "The structure's stability wasn't tested in HSE06.", "The remaining notes are on the crystal's structure and ground state.", "A real form can lie above another if it is made at high pressure or temperature. DFT can also misrank two forms, as r²SCAN puts rutile above anatase, and hcp Co above bcc.", "In our tests on thirteen oxides of pentavalent V, the gap in r²SCAN was from 13% narrower than the measured one to 30% wider, and more often wider."], "caution": "The crystal's structure or ground state is in some doubt; see the notes after the results.", "structure": {"cell": {"a": 6.621, "b": 15.919, "c": 6.683, "beta": 92.87}, "sites": [["Sc", "4e", 0.0584, 0.1983, 0.3555], ["V", "4e", 0.3314, 0.0166, 0.3152], ["Se", "4e", 0.0417, 0.1049, 0.851], ["Se", "4e", 0.4338, 0.684, 0.9731], ["O", "4e", 0.0247, 0.1766, 0.0361], ["O", "4e", 0.07, 0.1818, 0.6776], ["O", "4e", 0.1205, 0.0688, 0.3676], ["O", "4e", 0.2088, 0.5809, 0.6926], ["O", "4e", 0.2511, 0.6836, 0.1374], ["O", "4e", 0.37, 0.2177, 0.3828], ["O", "4e", 0.4242, 0.0618, 0.1301], ["O", "4e", 0.4956, 0.5723, 0.9694]], "relaxed_in": "r²SCAN", "starting_structure": "a measured one from the Crystallography Open Database"}, "values": {"electronic_permittivity": 3.35, "refractive_index": 1.83, "principal_refractive_indices": [1.754, 1.858, 1.873], "birefringence": 0.119, "reflectance_below_the_gap": 0.086, "electronic_polarisability_Å3_per_formula_unit": 18.4, "electronic_permittivity_tensor": [[3.42, 0, 0.11], [0, 3.51, 0], [0.11, 0, 3.11]], "born_charges_e": [{"site": "Sc", "mean": 4.39, "tensor": [[4.87, -0.65, 0.04], [-0.33, 4.3, -0.1], [0, 0.07, 4.02]]}, {"site": "V", "mean": 3.78, "tensor": [[3.92, 0.44, 0.71], [-0.13, 4.14, 0.76], [0.23, 0.26, 3.27]]}, {"site": "Se1", "mean": 2.88, "tensor": [[2.71, 0.85, 0.11], [1.32, 2.85, 0.23], [0.52, 0.31, 3.07]]}, {"site": "Se2", "mean": 3.05, "tensor": [[3.72, 0.31, -0.11], [-0.23, 3.33, 0.51], [-0.09, 0.33, 2.09]]}, {"site": "O1", "mean": -1.88, "tensor": [[-0.83, -0.18, -0.2], [0.05, -2.06, -0.38], [0.12, -1.09, -2.75]]}, {"site": "O2", "mean": -1.88, "tensor": [[-0.99, -0.46, 0.48], [-0.04, -2.21, 0.25], [0.05, 0.67, -2.42]]}, {"site": "O3", "mean": -1.73, "tensor": [[-2.21, 1.21, 0.28], [1.14, -2.12, -0.41], [0.33, -0.42, -0.88]]}, {"site": "O4", "mean": -1.87, "tensor": [[-2.36, 0.83, -0.8], [1.84, -2.2, 0.77], [-0.98, 0.52, -1.06]]}, {"site": "O5", "mean": -1.84, "tensor": [[-3.39, 0.03, 1.13], [0.51, -0.89, -0.43], [0.57, -0.13, -1.23]]}, {"site": "O6", "mean": -1.8, "tensor": [[-3.09, 0.24, -1.0], [0.66, -1.19, 0.58], [-0.45, 0.16, -1.13]]}, {"site": "O7", "mean": -1.03, "tensor": [[-0.82, -0.36, 0.43], [-0.3, -0.67, 0.38], [0.44, 0.46, -1.59]]}, {"site": "O8", "mean": -2.07, "tensor": [[-1.53, 0.18, -1.06], [0.33, -3.28, 0.23], [-0.74, -0.39, -1.39]]}]}, "ground_state": {"method": "r²SCAN", "program": "dft", "energy_above_hull_meV_per_atom": 7, "magnetic_order": "none"}, "notes_on_the_results": {"notes": ["The remaining notes are on the crystal's structure and ground state.", "The crystal lies 7 meV per atom above another structure of this formula, a measured one (COD 4336278) in space group P2_1/c too but with its atoms arranged differently."]}, "run_times": {"this_property": ["HSE06 single point (48 atoms, 8 k-points): 35 s on 16 vCPUs (AMD EPYC).", "HSE06 DFPT permittivity and Born charges with their ground state (48 atoms, 8 k-points, further k-points of its own for the field's response): 3.3 min on 32 vCPUs (AMD EPYC).", "Together these used 1.9 vCPU-hours."]}}